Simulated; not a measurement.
{"formula": "Ta3MoS6", "space_group": "P6_322", "property": "relaxed structure and formation energy", "method": {"name": "r²SCAN", "program": "dft", "known_error": "On compounds other than oxides and halides in our tests, it missed measured formation enthalpies by 0.06 eV per atom and volumes by 1.6% on average. Its competing phases and elements may have used any of our builds. Put on one zero, their energies agreed within 0.13 meV per atom in nine of ten, but about one magnetic run in fifty ended in another state."}, "notes": ["A learned potential took the relaxation's first steps, and DFT finished it. No distortion of lower symmetry was looked for, except any that an order of spins or orbitals brings, so the crystal may be unstable against one.", "The values with spin–orbit coupling rest on a further run, with no atom moved and the spins started along c. All the others leave it out.", "The hull is built from a list of measured and predicted phases of these elements, in the same method. Most of those were relaxed by a learned potential and then loosely by DFT, which in a few left the potential's cell as it was.", "In our tests the cohesive energies of 22 transition metals missed by 0.4 eV per atom on average, and a compound carries its elements' errors in proportion.", "A label such as Ta1 counts that element's sites, in the structure's order.", "The formation energy is relative to bcc Ta, bcc Mo and orthorhombic S₈.", "Our list of phases has no other structure of this formula, so none was compared.", "r²SCAN can give a metal moments that are too large, or that the real one lacks, and can choose the wrong order."], "caution": "Some of these results are doubtful; see the notes after them.", "values": {"formation_energy_eV_per_atom": -1.146, "energy_above_hull_meV_per_atom": 21, "cohesive_energy_eV_per_atom": 5.87, "band_gap_eV": 0.0, "states_at_fermi_level_per_eV_per_atom": 0.1, "unenhanced_sommerfeld_coefficient_mJ_per_K2_per_mol_of_atoms": 0.23, "density_g_per_cm3": 7.79, "volume_Å3_per_atom": 17.72, "magnetic_order": "antiferromagnetic", "kind_of_order_is_decided_in_this_method": true, "net_moment_μB_per_formula_unit": 0.0, "formation_energy_with_spin_orbit_eV_per_atom": -1.14, "band_gap_with_spin_orbit_eV": 0.0, "states_at_fermi_level_with_spin_orbit_per_eV_per_atom": 0.11, "dimensions_of_bonding": 3, "is_polar": false, "nearest_neighbours_Å": {"Mo–S": 2.44, "Ta–S": 2.47}, "neighbours": {"Ta1": "6 S at 2.48 Å and 6 Ta at 3.33 Å [TaS₆ trigonal prism]", "Ta2": "6 S (3 at 2.47 and 3 at 2.49 Å), 1 Mo at 3.12 Å and 6 Ta at 3.33 Å [TaS₆ trigonal prism]", "Mo": "6 S at 2.44 Å and 2 Ta at 3.12 Å [MoS₆ octahedron, angles 85 to 95°]", "S": "1 Mo at 2.44 Å and 3 Ta (1 at 2.47, 1 at 2.48 and 1 at 2.49 Å)"}, "lowest_mixture_of_other_formulas": [{"formula": "Ta4MoS8", "space_group": "P6_3/mmc", "share_of_atoms": 0.975, "formation_energy_eV_per_atom": -1.197, "structure_is_by_analogy": true}, {"formula": "Mo", "share_of_atoms": 0.025}], "energy_above_that_mixture_meV_per_atom": 21}, "structure": {"cell": {"a": 5.76, "c": 12.338}, "sites": [["Ta", "2a", 0, 0, 0], ["Ta", "4f", "1/3", "2/3", 0.5026], ["Mo", "2c", "1/3", "2/3", 0.25], ["S", "12i", 0.0024, 0.3339, 0.127]], "relaxed_in": "r²SCAN", "before_relaxation": {"source": "a guess, made by putting other elements into another crystal's structure, and relaxing or resizing it with learned potentials", "space_group": "P6_322", "cell": {"a": 5.767, "c": 12.272}, "sites": [["Ta", "2a", 0, 0, 0], ["Ta", "4f", "1/3", "2/3", 0.5026], ["Mo", "2c", "1/3", "2/3", 0.25], ["S", "12i", 0.0028, 0.3349, 0.1275]]}}, "notes_on_the_results": {"notes": ["The states at the Fermi level are averaged over about 0.1 eV. Its bands overlap so little that this average may be what gives it most of them, so they and the Sommerfeld coefficient are only rough.", "Through its 6 S, Ta1 shares edges with 6 Ta, and corners with 6 Mo. Through its 6 S, Ta2 shares a face with 1 Mo, edges with 6 Ta, and corners with 3 Mo. Through its 6 S, Mo shares faces with 2 Ta, and corners with 12 Ta.", "The relaxed crystal is itself among the listed phases, one built by analogy with a form of CrNb₃S₆.", "It has no gap, as the valence and conduction bands overlap, by at least 0.06 eV.", "With spin–orbit coupling it has no gap, as the valence and conduction bands overlap by at least 0.09 eV. Without it there is none, as they overlap by at least 0.06 eV. The two overlaps come from different k-points, so a change in them needn't all be the coupling's.", "Its bands, in r²SCAN, touch or overlap only slightly, and that functional can close a real gap."]}, "run_times": {"relaxation_and_ground_state": ["The learned potential PET-MAD, first guess at the structure, which DFT may not use (20 atoms): 17 s on 4 vCPUs (AMD EPYC).", "r²SCAN single point, 6 runs (20 atoms): from 14 s (108 k-points, light settings) to 34 s (50 k-points, spin-polarised, light settings) on 4 vCPUs (AMD EPYC), summing to 2.4 min.", "r²SCAN single point, 12 runs (spin-polarised): from 11 s (20 atoms, 108 k-points, light settings) to 1.8 min (40 atoms, 120 k-points) on 16 vCPUs, summing to 8.1 min.", "r²SCAN relaxation, 4 runs (spin-polarised): from 22 s (20 atoms, 147 k-points, 5 steps) to 65 s (40 atoms, 60 k-points, 5 steps) on 16 vCPUs (AMD EPYC), summing to 2.7 min.", "r²SCAN single point with band energies, 3 runs (40 atoms, 120 k-points, spin-polarised): from 1.7 min (bands at 10 k-points) to 3.8 min (bands at 87 k-points) on 16 vCPUs, summing to 7.4 min.", "r²SCAN single point with density of states (40 atoms, 45 k-points, 360-point k-mesh for the density of states, spin-polarised): 2.2 min on 16 vCPUs (AMD EPYC).", "r²SCAN+SOC single point with density of states (40 atoms, 45 k-points, 360-point k-mesh for the density of states): 6.6 min on 16 vCPUs (AMD EPYC).", "r²SCAN+SOC single point with band energies (40 atoms, 45 k-points, bands at 14 k-points): 3.0 min on 16 vCPUs (AMD EPYC).", "Together these used 8.2 vCPU-hours."]}}